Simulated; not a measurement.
{"material": "β-Al₀.₇₅In₀.₂₅GaO₃/β-Al₀.₅Ga₁.₅O₃ on β-Ga₂O₃(001)", "family": "junctions of β-Ga₂O₃'s alloys", "design": {"substrate": "beta-Ga2O3", "face": "001", "first": "beta-Al0.75In0.25GaO3", "second": "beta-Al0.5Ga1.5O3"}, "junction": "β-Al₀.₇₅In₀.₂₅GaO₃/β-Al₀.₅Ga₁.₅O₃ on β-Ga₂O₃(001)", "structure": "β-gallia", "substrate": "β-Ga₂O₃", "face": "(001)", "method": {"program": "dft", "version": "0.2.0 for most permittivities and relaxations of superlattices", "settings": "PAW at 520 eV. Each layer is relaxed in r²SCAN as a strained bulk crystal. Its band edges are those of a dielectric-dependent hybrid, which is PBE0 with its share of exact exchange set once to the inverse of the layer's electronic permittivity in r²SCAN. r²SCAN adds the shifts from a finer k-mesh and from spin–orbit coupling. The potentials at the atoms of an r²SCAN superlattice line up the two layers, whose middles are held while the interfaces relax, and the barriers are the mean of its two interfaces'."}, "check_against_measurements": {"summary": "The barrier for electrons was compared with 10 measured junctions of β-(Al,Ga)₂O₃ on β-Ga₂O₃ (Bhuiyan et al., 2020, 2021 and 2023; Wakabayashi et al., 2018), each a valence offset from photoemission plus measured gaps, with up to 52% Al, which was rounded to eighths. Its mean error was 0.07 eV in a value and 0.12 eV in a change between two junctions, but nine of the ten come from one laboratory and are uncertain by 0.15 to 0.2 eV, and four are on (100), which isn't offered here since its calculated value depends by up to 0.2 eV on where the alloy's cell is cut. The barrier for holes, on which the type of alignment rests, failed its check, and the face's effect, alloys with In or more Al, other substrates and the gaps are unchecked.", "properties": {"barrier for electrons": {"bar": "met", "least_change_taken_as_resolved": "0.2 eV"}}, "failed": {"barrier for holes": "an error in a change of 0.133 eV, against a bar of 0.06 and 0.125 for predicting no change"}}, "warnings": "An alloy is one small ordered cell, the interfaces are undoped, and the atoms don't vibrate. Whether a layer could be grown, or would relax its strain, separate or take another structure, is untested.", "definitions": "The barrier for electrons is the second layer's conduction edge less the first's, and that for holes is the first's valence edge less the second's. Of the four methods, the last is the result, and the only one that the check against measurements speaks of. The substrate only sets the lattice in the plane. Strain is positive under tension, against a lattice that in an alloy is interpolated linearly between calculated ones.", "barriers_from_the_first_layer_into_the_second_eV": {"r²SCAN": {"electrons": -0.059, "holes": -0.009}, "HSE06": {"electrons": -0.031, "holes": -0.014}, "dielectric-dependent hybrid": {"electrons": -0.052, "holes": -0.053}, "that hybrid with spin–orbit coupling": {"electrons": -0.052, "holes": -0.054}}, "calculated_alignment": "between straddling and staggered, as one barrier is under 0.1 eV", "layers": [{"material": "β-Al₀.₇₅In₀.₂₅GaO₃", "is_an_ordered_model_of_an_alloy": true, "strains_along_the_cell_vectors_in_the_plane_percent": [-0.11, 0.07], "principal_strains_in_the_plane_percent": [-0.11, 0.07], "strain_along_the_growth_percent": 0.21, "mean_bonds_A": {"In–O": 2.134, "Al–O": 1.952, "Ga–O in tetrahedra": 1.848}, "electronic_permittivity_r2scan": 3.5, "share_of_exact_exchange": 0.286, "orbitals_of_the_edges_r2scan": {"valence": {"O 2p": 0.982, "Ga 3d": 0.009}, "conduction": {"O 2s": 0.293, "O 2p": 0.071, "In 5s": 0.152, "Al 3s": 0.125, "Ga 4s": 0.345, "Ga 4p": 0.008}}, "gap_eV": {"r²SCAN": 3.299, "HSE06": 4.403, "dielectric-dependent hybrid": 5.495, "that hybrid with spin–orbit coupling": 5.496}, "structure_before_relaxing_A": {"symbols": ["O", "O", "O", "O", "O", "O", "O", "O", "O", "O", "O", "O", "In", "Al", "Al", "Al", "Ga", "Ga", "Ga", "Ga"], "cell": [[12.254, 0.0, 0.0], [0.0, 3.039, 0.0], [-1.343293, 0.0, 5.632885]], "positions": [[1.874148, 0.0, 0.619617], [8.001148, 1.5195, 0.619617], [5.732758, 0.0, 1.447651], [11.859758, 1.5195, 1.447651], [9.547039, 0.0, 2.461571], [3.420039, 1.5195, 2.461571], [1.363668, 0.0, 3.171314], [7.490668, 1.5195, 3.171314], [5.177949, 0.0, 4.185233], [-0.949051, 1.5195, 4.185233], [9.036559, 0.0, 5.013267], [2.909559, 1.5195, 5.013267], [7.665846, 0.0, 1.768726], [1.538846, 1.5195, 1.768726], [3.244861, 0.0, 3.864159], [9.371861, 1.5195, 3.864159], [10.875765, 0.0, 1.154741], [4.748765, 1.5195, 1.154741], [0.034942, 0.0, 4.478143], [6.161942, 1.5195, 4.478143]]}, "structure_after_relaxing_A": {"symbols": ["O", "O", "O", "O", "O", "O", "O", "O", "O", "O", "O", "O", "In", "Al", "Al", "Al", "Ga", "Ga", "Ga", "Ga"], "cell": [[12.254, 0.0, 0.0], [0.0, 3.039, 0.0], [-1.369982, 0.0, 5.64398]], "positions": [[1.860634, -0.0, 0.684577], [8.053417, 1.5195, 0.452719], [5.545358, 0.0, 1.35863], [11.956589, 1.5195, 1.500526], [9.674796, -0.0, 2.593518], [3.307702, 1.5195, 2.451292], [1.361342, 0.0, 3.170781], [7.562105, 1.5195, 3.339282], [5.035509, 0.0, 4.094743], [-0.94252, 1.5195, 4.248225], [9.186538, 0.0, 5.064156], [2.862041, 1.5195, 4.898845], [7.629882, -0.0, 1.793248], [1.511179, 1.5195, 1.809428], [3.173272, 0.0, 3.794444], [9.465097, 1.5195, 3.966608], [10.953146, -0.0, 1.218955], [4.554467, 1.5195, 1.057027], [0.052986, -0.0, 4.530886], [6.03664, 1.5195, 4.411907]]}}, {"material": "β-Al₀.₅Ga₁.₅O₃", "is_an_ordered_model_of_an_alloy": true, "strains_along_the_cell_vectors_in_the_plane_percent": [0.92, 1.06], "principal_strains_in_the_plane_percent": [0.92, 1.06], "strain_along_the_growth_percent": -0.59, "mean_bonds_A": {"Al–O": 1.951, "Ga–O": 1.999, "Ga–O in tetrahedra": 1.849}, "electronic_permittivity_r2scan": 3.57, "share_of_exact_exchange": 0.28, "orbitals_of_the_edges_r2scan": {"valence": {"O 2p": 0.985, "Ga 3d": 0.01}, "conduction": {"O 2s": 0.305, "O 2p": 0.045, "Al 3s": 0.077, "Ga 4s": 0.563, "Ga 4p": 0.009}}, "gap_eV": {"r²SCAN": 3.231, "HSE06": 4.358, "dielectric-dependent hybrid": 5.39, "that hybrid with spin–orbit coupling": 5.391}, "structure_before_relaxing_A": {"symbols": ["O", "O", "O", "O", "O", "O", "O", "O", "O", "O", "O", "O", "Al", "Ga", "Al", "Ga", "Ga", "Ga", "Ga", "Ga"], "cell": [[12.254, 0.0, 0.0], [0.0, 3.039, 0.0], [-1.37286, 0.0, 5.559952]], "positions": [[1.870895, 0.0, 0.611595], [7.997895, 1.5195, 0.611595], [5.725159, 0.0, 1.428908], [11.852159, 1.5195, 1.428908], [9.534118, 0.0, 2.429699], [3.407118, 1.5195, 2.429699], [1.347022, 0.0, 3.130253], [7.474022, 1.5195, 3.130253], [5.155981, 0.0, 4.131044], [-0.971019, 1.5195, 4.131044], [9.010245, 0.0, 4.948357], [2.883245, 1.5195, 4.948357], [7.656562, 0.0, 1.745825], [1.529562, 1.5195, 1.745825], [3.224578, 0.0, 3.814127], [9.351578, 1.5195, 3.814127], [10.869704, 0.0, 1.13979], [4.742704, 1.5195, 1.13979], [0.011436, 0.0, 4.420162], [6.138436, 1.5195, 4.420162]]}, "structure_after_relaxing_A": {"symbols": ["O", "O", "O", "O", "O", "O", "O", "O", "O", "O", "O", "O", "Al", "Ga", "Al", "Ga", "Ga", "Ga", "Ga", "Ga"], "cell": [[12.254, 0.0, 0.0], [0.0, 3.039, 0.0], [-1.407166, 0.0, 5.559768]], "positions": [[1.867598, 0.0, 0.611513], [7.915842, 1.5195, 0.636175], [5.770689, 0.0, 1.440242], [11.859585, 1.5195, 1.445513], [9.446113, -0.0, 2.381361], [3.41795, 1.5195, 2.460715], [1.400721, 0.0, 3.178407], [7.428883, 1.5195, 3.099052], [5.076145, -0.0, 4.119525], [-1.012752, 1.5195, 4.114254], [8.979236, -0.0, 4.948254], [2.930992, 1.5195, 4.923593], [7.609918, -0.0, 1.73803], [1.535847, 1.5195, 1.765128], [3.236915, 0.0, 3.821738], [9.310986, 1.5195, 3.79464], [10.857076, 0.0, 1.156322], [4.765318, 1.5195, 1.150138], [-0.010243, 0.0, 4.403445], [6.081516, 1.5195, 4.40963]]}}], "superlattice": {"thicknesses_A": {"β-Al₀.₅Ga₁.₅O₃": 13.9, "β-Al₀.₇₅In₀.₂₅GaO₃": 14.1}, "atoms_held": [1, 4, 7, 10, 13, 16, 19, 21, 23, 25, 26, 28, 31, 34, 37, 39, 41, 44, 46, 48, 51, 53, 54, 56, 58, 60, 63, 66, 69, 72, 75, 78, 80, 82, 85, 88, 91, 93, 95, 98], "structure_before_relaxing_A": {"symbols": ["O", "O", "O", "O", "O", "O", "O", "O", "O", "O", "O", "O", "O", "O", "O", "O", "O", "O", "O", "O", "O", "O", "O", "O", "O", "O", "O", "O", "O", "O", "Al", "Al", "Al", "Ga", "Ga", "Ga", "Al", "Al", "Ga", "Ga", "Ga", "Ga", "Ga", "Ga", "Ga", "Ga", "Ga", "Ga", "Ga", "Ga", "O", "O", "O", "O", "O", "O", "O", "O", "O", "O", "O", "O", "O", "O", "O", "O", "O", "O", "O", "O", "O", "O", "O", "O", "O", "O", "O", "O", "O", "O", "In", "In", "Al", "Al", "Al", "Al", "Al", "Al", "Al", "Al", "Ga", "Ga", "Ga", "Ga", "Ga", "Ga", "Ga", "Ga", "Ga", "Ga"], "cell": [[12.254, 0.0, 0.0], [0.0, 3.039, 0.0], [5.31113, 0.0, 28.00937]], "positions": [[1.867598, 0.0, 0.611513], [12.714432, 0.0, 6.171281], [11.307266, 0.0, 11.731049], [7.915842, 1.5195, 0.636175], [6.508676, 1.5195, 6.195943], [5.10151, 1.5195, 11.755711], [5.770689, 0.0, 1.440242], [4.363523, 0.0, 7.00001], [2.956357, 0.0, 12.559778], [11.859585, 1.5195, 1.445513], [10.452419, 1.5195, 7.005281], [9.045253, 1.5195, 12.565049], [9.446113, 0.0, 2.381361], [8.038947, 0.0, 7.941129], [6.631781, 0.0, 13.500897], [3.41795, 1.5195, 2.460715], [2.010784, 1.5195, 8.020483], [12.857618, 1.5195, 13.580251], [1.400721, 0.0, 3.178407], [12.247555, 0.0, 8.738175], [7.428883, 1.5195, 3.099052], [6.021717, 1.5195, 8.65882], [5.076145, 0.0, 4.119525], [3.668979, 0.0, 9.679293], [11.241248, 1.5195, 4.114254], [9.834082, 1.5195, 9.674022], [8.979236, 0.0, 4.948254], [7.57207, 0.0, 10.508022], [2.930992, 1.5195, 4.923593], [13.777826, 1.5195, 10.483361], [7.609918, 0.0, 1.73803], [6.202752, 0.0, 7.297798], [4.795586, 0.0, 12.857566], [1.535847, 1.5195, 1.765128], [12.382681, 1.5195, 7.324896], [10.975515, 1.5195, 12.884664], [3.236915, 0.0, 3.821738], [1.829749, 0.0, 9.381506], [9.310986, 1.5195, 3.79464], [7.90382, 1.5195, 9.354408], [10.857076, 0.0, 1.156322], [9.44991, 0.0, 6.71609], [8.042744, 0.0, 12.275858], [4.765318, 1.5195, 1.150138], [3.358152, 1.5195, 6.709906], [14.204986, 1.5195, 12.269674], [12.243757, 0.0, 4.403445], [10.836591, 0.0, 9.963213], [6.081516, 1.5195, 4.40963], [4.67435, 1.5195, 9.969398], [9.911728, 0.0, 17.405987], [8.541746, 0.0, 23.049967], [3.850511, 1.5195, 17.174129], [14.734529, 1.5195, 22.818109], [13.596452, 0.0, 18.08004], [12.22647, 0.0, 23.72402], [7.753683, 1.5195, 18.221936], [6.383701, 1.5195, 23.865916], [5.47189, 0.0, 19.314928], [16.355908, 0.0, 24.958908], [11.358796, 1.5195, 19.172702], [9.988814, 1.5195, 24.816682], [10.782418, 0.0, 14.248211], [9.412436, 0.0, 19.892191], [8.042454, 0.0, 25.536171], [4.729181, 1.5195, 14.416712], [15.613199, 1.5195, 20.060692], [14.243217, 1.5195, 25.704672], [14.456585, 0.0, 15.172173], [13.086603, 0.0, 20.816153], [11.716621, 0.0, 26.460133], [8.478556, 1.5195, 15.325655], [7.108574, 1.5195, 20.969635], [5.738592, 1.5195, 26.613615], [6.353614, 0.0, 16.141586], [4.983632, 0.0, 21.785566], [15.86765, 0.0, 27.429546], [12.283117, 1.5195, 15.976275], [10.913135, 1.5195, 21.620255], [9.543153, 1.5195, 27.264235], [15.680976, 0.0, 18.514658], [14.310994, 0.0, 24.158638], [9.562273, 1.5195, 18.530838], [8.192291, 1.5195, 24.174818], [12.594348, 0.0, 14.871874], [11.224366, 0.0, 20.515854], [9.854384, 0.0, 26.159834], [6.632173, 1.5195, 15.044038], [5.262191, 1.5195, 20.688018], [16.146209, 1.5195, 26.331998], [6.75024, 0.0, 17.940365], [5.380258, 0.0, 23.584345], [12.605561, 1.5195, 17.778437], [11.235579, 1.5195, 23.422417], [9.474062, 0.0, 15.608316], [8.10408, 0.0, 21.252296], [6.734098, 0.0, 26.896276], [3.203716, 1.5195, 15.489337], [14.087734, 1.5195, 21.133317], [12.717752, 1.5195, 26.777297]]}, "structure_after_relaxing_A": {"symbols": ["O", "O", "O", "O", "O", "O", "O", "O", "O", "O", "O", "O", "O", "O", "O", "O", "O", "O", "O", "O", "O", "O", "O", "O", "O", "O", "O", "O", "O", "O", "Al", "Al", "Al", "Ga", "Ga", "Ga", "Al", "Al", "Ga", "Ga", "Ga", "Ga", "Ga", "Ga", "Ga", "Ga", "Ga", "Ga", "Ga", "Ga", "O", "O", "O", "O", "O", "O", "O", "O", "O", "O", "O", "O", "O", "O", "O", "O", "O", "O", "O", "O", "O", "O", "O", "O", "O", "O", "O", "O", "O", "O", "In", "In", "Al", "Al", "Al", "Al", "Al", "Al", "Al", "Al", "Ga", "Ga", "Ga", "Ga", "Ga", "Ga", "Ga", "Ga", "Ga", "Ga"], "cell": [[12.254, 0.0, 0.0], [0.0, 3.039, 0.0], [5.31113, 0.0, 28.00937]], "positions": [[1.88108, 0.0, 0.597759], [12.714432, 0.0, 6.171281], [11.291164, 0.0, 11.737754], [7.889777, 1.5195, 0.639945], [6.508676, 1.5195, 6.195943], [5.14176, 1.5195, 11.776455], [5.754549, 0.0, 1.401561], [4.363523, 0.0, 7.00001], [2.998366, 0.0, 12.593577], [11.863908, 1.5195, 1.469059], [10.452419, 1.5195, 7.005281], [9.026036, 1.5195, 12.566919], [9.442021, 0.0, 2.369982], [8.038947, 0.0, 7.941129], [6.669552, 0.0, 13.597667], [3.417905, 1.5195, 2.449934], [2.010784, 1.5195, 8.020483], [12.855099, 1.5195, 13.561277], [1.402348, 0.0, 3.176647], [12.247555, 0.0, 8.738175], [7.422765, 1.5195, 3.094884], [6.021717, 1.5195, 8.65882], [5.078386, 0.0, 4.109136], [3.668979, 0.0, 9.679293], [11.238354, 1.5195, 4.121079], [9.834082, 1.5195, 9.674022], [8.979236, 0.0, 4.948254], [7.568467, 0.0, 10.518007], [2.930992, 1.5195, 4.923593], [13.792881, 1.5195, 10.493287], [7.594627, 0.0, 1.747618], [6.202752, 0.0, 7.297798], [4.860376, 0.0, 12.898984], [1.536033, 1.5195, 1.755005], [12.382681, 1.5195, 7.324896], [10.942562, 1.5195, 12.890668], [3.235043, 0.0, 3.817727], [1.829749, 0.0, 9.381506], [9.315475, 1.5195, 3.791441], [7.90382, 1.5195, 9.354408], [10.86774, 0.0, 1.148928], [9.44991, 0.0, 6.71609], [8.023899, 0.0, 12.300277], [4.740626, 1.5195, 1.115003], [3.358152, 1.5195, 6.709906], [14.232127, 1.5195, 12.276695], [12.243757, 0.0, 4.403445], [10.833382, 0.0, 9.968803], [6.081516, 1.5195, 4.40963], [4.682189, 1.5195, 9.986336], [9.886423, 0.0, 17.392803], [8.541746, 0.0, 23.049967], [3.887791, 1.5195, 17.168918], [14.734529, 1.5195, 22.818109], [13.596452, 0.0, 18.08004], [12.219646, 0.0, 23.713176], [7.753683, 1.5195, 18.221936], [6.391587, 1.5195, 23.882193], [5.47189, 0.0, 19.314928], [16.337799, 0.0, 24.933306], [11.358796, 1.5195, 19.172702], [10.00556, 1.5195, 24.836369], [10.806314, 0.0, 14.30014], [9.412436, 0.0, 19.892191], [8.071887, 0.0, 25.55231], [4.710887, 1.5195, 14.267596], [15.613199, 1.5195, 20.060692], [14.22739, 1.5195, 25.724587], [14.494442, 0.0, 15.231946], [13.086603, 0.0, 20.816153], [11.772654, 0.0, 26.481972], [8.421207, 1.5195, 15.272771], [7.108574, 1.5195, 20.969635], [5.703311, 1.5195, 26.586888], [6.310905, 0.0, 16.112108], [4.983632, 0.0, 21.785566], [15.810707, 0.0, 27.372268], [12.300976, 1.5195, 15.988602], [10.913135, 1.5195, 21.620255], [9.638977, 1.5195, 27.323201], [15.680976, 0.0, 18.514658], [14.28185, 0.0, 24.162768], [9.562273, 1.5195, 18.530838], [8.213362, 1.5195, 24.181605], [12.647643, 0.0, 14.905651], [11.224366, 0.0, 20.515854], [9.902732, 0.0, 26.202471], [6.544922, 1.5195, 14.992985], [5.262191, 1.5195, 20.688018], [16.115416, 1.5195, 26.285695], [6.73913, 0.0, 17.919901], [5.380258, 0.0, 23.584345], [12.613833, 1.5195, 17.783194], [11.235579, 1.5195, 23.422417], [9.428557, 0.0, 15.599104], [8.10408, 0.0, 21.252296], [6.707543, 0.0, 26.834148], [3.267412, 1.5195, 15.460114], [14.087734, 1.5195, 21.133317], [12.748898, 1.5195, 26.882302]]}}, "run_times": ["r²SCAN relaxation of a strained layer in the DFT code, 2 runs (20 atoms): 18 to 32 s each on 16 vCPUs (AMD EPYC).", "r²SCAN bands and permittivity of a strained layer in the DFT code, 2 runs (20 atoms): 69 to 79 s each on 16 vCPUs (AMD EPYC).", "r²SCAN, HSE06, dielectric-dependent hybrid and spin–orbit levels of a strained layer in the DFT code, 2 runs (20 atoms): 55 to 87 s each on 16 vCPUs (AMD EPYC).", "r²SCAN relaxation of the superlattice (100 atoms): 63 s on 16 vCPUs (AMD EPYC)."]}